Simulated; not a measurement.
{"formula": "ZnMnAl4Se8", "space_group": "P-4", "property": "lattice thermal conductivity", "of": {"temperature_K": 300}, "method": {"name": "the phonons' Boltzmann equation with three-phonon, four-phonon and isotope scattering but none by spins, and wave-like tunnelling between branches, on forces from r²SCAN+rVV10", "program": "The DFT code, phono3py 4.13 and FourPhonon 1.3, with our own scripts for the force constants", "known_error": "In our test of r²SCAN near 300 K on 44 crystals that are bonded in three dimensions, it lay typically 13% above single crystals' measured values and 50% above polycrystals', and one in ten was off by a factor of 2. None of those was a metal or a magnet, or held hydrogen."}, "notes": ["The crystal is taken as perfectly ordered, and any mixing of its elements on one kind of site, as in a solid solution, would usually lower the conductivity, and greatly if their masses differ widely.", "The conductivity is a mean over directions, for the perfect lattice as it is at 0 K, whether or not that survives to this temperature.", "The force constants were fitted to the forces in 50 randomly displaced supercells, with Born charges found by perturbation theory with PBEsol+U, on the crystal as relaxed in that, with a U of 3.9 eV on Mn.", "The strongest bonds set the cubic forces' share, which says little of a loosely held atom.", "The carriers' medians are weighted by the heat that each mode carries, and that of the free path needn't be the product of the other two. These medians follow whichever modes still carry the heat, so more scattering can raise them.", "Branches are counted from the lowest at each wavevector.", "The phonons' mesh has 605 wavevectors, and a listed mode's share of the heat is that of all its equivalent wavevectors together. The modes nearest Γ also stand for the longer waves that the mesh misses, so their shares, and those of the lowest frequencies, depend on the mesh.", "Tunnelling between branches is in the conductivity, and is left out of the shares of the heat and of the medians.", "The grains' walls are taken to scatter every phonon. The values by axis within one grain include tunnelling.", "An element's sites are numbered in the order in which the structure lists them.", "The heat capacity and the diffusivity too are the vibrations' alone.", "Wavevectors q are in the reciprocal axes of the conventional cell.", "The remaining notes are on the crystal's structure and ground state.", "Without a U, the gap in r²SCAN+rVV10 of a compound with moments on an open d shell can be several times too narrow.", "r²SCAN+rVV10 can choose the wrong magnetic order, or give one to a crystal that really has none."], "structure": {"cell": {"a": 5.595, "c": 10.819}, "sites": [["Zn", "1a", 0, 0, 0], ["Mn", "1d", 0.5, 0.5, 0.5], ["Al", "1b", 0, 0, 0.5], ["Al", "1c", 0.5, 0.5, 0], ["Al", "2g", 0, 0.5, 0.2479], ["Se", "4h", 0.2334, 0.2468, 0.6348], ["Se", "4h", 0.2481, 0.7372, 0.8689]], "relaxed_in": "r²SCAN+rVV10", "starting_structure": "a calculated one, made by putting other elements into a structure from the Materials Project or the Crystallography Open Database and relaxing it with the learned potential PET-OMat"}, "values": {"conductivity_W_per_m_K": 6.8, "conductivity_by_axis_W_per_m_K": {"a": 6.5, "b": 6.5, "c": 7.4}, "isotopically_pure_conductivity_W_per_m_K": 7.0, "conductivity_in_100_nm_grains_W_per_m_K": 3.5, "conductivity_by_axis_within_one_100_nm_grain_W_per_m_K": {"a": 3.4, "b": 3.4, "c": 3.7}, "frequency_below_which_heat_is_carried_in_100_nm_grains_cm-1": {"50%": 51, "90%": 110}, "percent_of_heat_by_the_lowest_three_branches_in_100_nm_grains": 62, "lattice_thermal_diffusivity_mm2_per_s": 4.4, "isochoric_heat_capacity_MJ_per_m3_K": 1.56, "heat_carriers": {"median_free_path_nm": 100, "median_speed_km_per_s": 2.3, "median_lifetime_ps": 39, "percent_of_heat_capacity_that_carries_half_the_heat": 0.98}, "frequency_below_which_heat_is_carried_cm-1": {"50%": 40, "90%": 84}, "percent_of_heat_by_frequency_cm-1": {"0 to 20": 14, "20 to 40": 36, "40 to 60": 30, "60 to 80": 9, "80 to 100": 4, "100 to 120": 3, "over 120": 4}, "percent_of_heat_by_branch": {"1": 28, "2": 25, "3": 24, "4": 6, "5": 4, "6": 1, "7 to 42": 12}, "modes_that_carry_the_most_heat": [{"branch": 3, "at": "q = (1/11, 0, 1/5)", "equivalent_wavevectors": 8, "frequency_cm-1": 36, "speed_km_per_s": 4.1, "lifetime_ps": 52, "percent_of_heat": 3.5}, {"branch": 3, "at": "q = (1/11, 0, 0)", "equivalent_wavevectors": 4, "frequency_cm-1": 21, "speed_km_per_s": 3.8, "lifetime_ps": 110, "percent_of_heat": 3.2}, {"branch": 1, "at": "q = (1/11, 0, 0)", "equivalent_wavevectors": 4, "frequency_cm-1": 14, "speed_km_per_s": 2.7, "lifetime_ps": 200, "percent_of_heat": 3.0}, {"branch": 2, "at": "q = (1/11, 0, 0)", "equivalent_wavevectors": 4, "frequency_cm-1": 15, "speed_km_per_s": 2.7, "lifetime_ps": 190, "percent_of_heat": 3.0}, {"branch": 1, "at": "q = (1/11, 0, 1/5)", "equivalent_wavevectors": 8, "frequency_cm-1": 15, "speed_km_per_s": 1.9, "lifetime_ps": 170, "percent_of_heat": 2.4}, {"branch": 2, "at": "q = (1/11, 0, 1/5)", "equivalent_wavevectors": 8, "frequency_cm-1": 24, "speed_km_per_s": 2.8, "lifetime_ps": 73, "percent_of_heat": 2.3}, {"branch": 3, "at": "q = (1/11, 1/11, 1/5)", "equivalent_wavevectors": 8, "frequency_cm-1": 45, "speed_km_per_s": 4.1, "lifetime_ps": 34, "percent_of_heat": 2.0}, {"branch": 3, "at": "q = (0, 0, 1/5)", "equivalent_wavevectors": 2, "frequency_cm-1": 24, "speed_km_per_s": 3.9, "lifetime_ps": 95, "percent_of_heat": 1.8}], "heat_capacity_weighted_anharmonic_linewidth_percent_of_frequency": 0.79, "cubic_forces_at_classical_thermal_displacements_percent_of_harmonic": 17, "four_phonon_percent_of_heat_carrying_phonons_scattering": 7, "tunnelling_percent_of_conductivity": 1}, "ground_state": {"method": "r²SCAN+rVV10", "program": "dft", "energy_above_hull_meV_per_atom": 1, "magnetic_order": "antiferromagnetic"}, "notes_on_the_results": {"notes": ["The forces are those of the antiferromagnetic state that was calculated, at 0 K. Its spins then have less symmetry than the crystal, so the fit averages the force constants over their domains, and misses the harmonic forces by 0.7%. Heat that the spins carry is left out, and so is their scattering of phonons. That scattering would lower the lattice's part, above all where the spins are disordered. In our test at 300 K, MnF₂, MnO and MnTe, and NiO and Fe₂O₃ with a U, came out at 0.7 to 1.4 times their measured conductivities, but Cr₂O₃ at 3.4 times.", "The conductivity would be 8% higher without four-phonon scattering, and 1% lower in the relaxation-time approximation.", "Our own correction for the longest sound waves, which phono3py's mesh samples poorly, gives 12% of the conductivity.", "By the fitted force constants, the lowest optical mode at Γ is 65 cm⁻¹, moving the atoms mostly perpendicular to c, with 60% of its kinetic energy on Se (39% on Se1 and 20% on Se2), 21% on Mn and 15% on Zn; and the lowest mode of the waves that double the cell, at Z, is 40 cm⁻¹, moving the atoms mostly perpendicular to c, with 70% of its kinetic energy on Se (52% on Se2 and 19% on Se1), 13% on Zn and 11% on Al. Under 40 cm⁻¹ the fit can be off by tens of cm⁻¹, and can hide a weak instability. A mode can be low because its atoms are heavy, so these shares needn't show which atom is held most loosely.", "A separate calculation of its harmonic spectrum, by frozen waves, found no imaginary mode at its own wavevectors."]}, "run_times": {"this_property": ["Drawing of randomly displaced supercells: 3 s on 4 vCPUs (AMD EPYC).", "r²SCAN+rVV10 single point, 54 runs (spin-polarised): from 36 s (84 atoms, 3 k-points) to 2.5 min (140 atoms, 2×2×2 k-mesh) on 16 vCPUs (AMD EPYC), summing to 64 min.", "PBEsol+U single point (28 atoms, 16 k-points, spin-polarised): 31 s on 4 vCPUs (AMD EPYC).", "PBEsol+U single point (28 atoms, 64 k-points, spin-polarised): 43 s on 16 vCPUs (AMD EPYC).", "PBEsol+U relaxation (28 atoms, 16 k-points, spin-polarised, 5 steps): 21 s on 16 vCPUs (AMD EPYC).", "PBEsol+U single point with band energies, 4 runs (28 atoms, 64 k-points, spin-polarised): from 35 s (bands at 7 k-points) to 78 s (bands at 50 k-points) on 16 vCPUs (AMD EPYC), summing to 4.0 min.", "PBEsol+U DFPT permittivity and Born charges with their ground state (28 atoms, 24 k-points, further k-points of its own for the field's response, spin-polarised): 4.0 min on 16 vCPUs (AMD EPYC).", "phono3py and FourPhonon, phonon Boltzmann transport with three-phonon scattering and randomly sampled four-phonon processes, after a fit of force constants to given forces (14 atoms, 605 three-phonon q-points): 4.0 min on 16 vCPUs (AMD EPYC).", "Together these used 21 vCPU-hours."]}}